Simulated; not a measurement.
{"formula": "BaCo(PO4)2", "space_group": "R-3", "property": "electric field gradients and quadrupole couplings", "method": {"name": "r²SCAN+U (U = 2.3 eV on Co)", "program": "dft", "known_error": "In our tests on 74 crystals, none a known magnet or with a U, 83 quadrupole couplings lay typically 10% from the measured ones, but small ones can be far off, and in four salts with nearly degenerate d orbitals Fe's Mössbauer splittings were mostly 1.6 to 3 times too large."}, "notes": ["The gradients are for atoms at rest. Vzz is the tensor's principal value of largest size. A coupling is the size of eQVzz/h, for the isotope's tabulated quadrupole moment Q (Stone, IAEA, INDC(NDS)-0833, 2021). A site's number counts its element's sites in the structure's order.", "The gradients are those of the magnetic state, whose order, uneven filling of the orbitals or slight distortion can give a site a gradient or an asymmetry that the structure's symmetry forbids. Where it makes a site's atoms differ, the largest is given. An NQR line leaves out the hyperfine field of that order, which would split it.", "The remaining notes are on the crystal's structure and ground state.", "In our tests on oxides, the gap in r²SCAN with a U missed measured ones by 0.5 eV on average, and was about as often too wide as too narrow.", "r²SCAN+U can choose the wrong magnetic order, or give one to a crystal that really has none."], "caution": "The crystal's structure or ground state is in some doubt; see the notes after the results.", "structure": {"cell": {"a": 4.715, "c": 22.67}, "sites": [["Ba", "3a", 0, 0, 0], ["Co", "3b", 0, 0, 0.5], ["P", "6c", 0, 0, 0.2346], ["O", "6c", 0, 0, 0.3018], ["O", "18f", 0.0042, 0.3696, 0.8817]], "relaxed_in": "r²SCAN+U (U = 2.3 eV on Co)", "starting_structure": "a calculated one from the Alexandria database"}, "values": {"sites": {"Ba": {"Vzz_1e21_V_per_m2": 14.4, "asymmetry": 0.0, "isotope": "137Ba", "quadrupole_coupling_size_MHz": 82.0, "highest_NQR_line_MHz": 41.0}, "Co": {"Vzz_1e21_V_per_m2": 12.2, "asymmetry": 0.0, "Vzz_axis": "along c", "isotope": "59Co", "quadrupole_coupling_size_MHz": 124, "highest_NQR_line_MHz": 26.5}, "P": {"Vzz_1e21_V_per_m2": -1.43, "asymmetry": 0.0}, "O1": {"Vzz_1e21_V_per_m2": 7.12, "asymmetry": 0.0, "isotope": "17O", "quadrupole_coupling_size_MHz": 4.41, "highest_NQR_line_MHz": 1.32}, "O2": {"Vzz_1e21_V_per_m2": 11.5, "asymmetry": 0.67, "isotope": "17O", "quadrupole_coupling_size_MHz": 7.14, "highest_NQR_line_MHz": 1.99}}}, "ground_state": {"method": "r²SCAN+U", "program": "dft", "energy_above_hull_meV_per_atom": 91, "magnetic_order": "antiferromagnetic"}, "notes_on_the_results": {"notes": ["By Löwdin's projections, Co's d orbitals hold 6.99 electrons, and dxy + dx²−y² − (dxz + dyz)/2 − dz² is +0.42, with z along the axis of Vzz. These counts move charge from anions to cations, so they compare only between sites with like neighbours, and to about 0.03 electron. A positive imbalance makes Vzz more positive, but uneven p orbitals, which aren't counted, often outweigh it.", "The remaining notes are on the crystal's structure and ground state.", "The electrons with a U may settle in several states, and this is the lowest that a search found in this cell."]}, "run_times": {"this_property": ["r²SCAN+U single point with electric field gradients (24 atoms, 128 k-points, spin-polarised): 42 s on 16 vCPUs (AMD EPYC).", "r²SCAN+U single point (24 atoms, 128 k-points, spin-polarised): 78 s on 16 vCPUs (AMD EPYC).", "Together these used 32 vCPU-minutes."]}}